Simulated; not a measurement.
{"film": "amorphous Ga–Zn oxide (Ga:Zn = 1:5)", "defect": "one added H", "series": "Added H atoms in amorphous Ga–Zn oxide (Ga:Zn = 1:5), from site to site", "method": "Plane-wave PAW DFT in our DFT code, at the one k-point (¼, ¼, ¼) and at the film's own fixed lattice. r²SCAN found the structures, with the middle of a smooth cutoff at 330 eV in the searches and then at 540 eV. HSE06, DD-PBE0 and HISS are single points at those structures, at 510 eV. DD-PBE0 has 1/ε∞ = 0.288 of exact exchange, by the film's calculated ε∞, and HISS is a double range-separated hybrid. An even number of electrons was relaxed without spin, and then tested for a lower magnetic state in r²SCAN, but in the hybrids only at saddles with a narrow gap. \"HSE06, relaxed\" is no single point, but has each structure converged again in HSE06. At each charge DFT relaxed starting structures about the site, and for a full shell that stayed there a learned potential proposed more. The lowest form at the site was taken, which needn't be the lowest in the cell. Where hops were searched, it then settled, step by step, into any lower minimum that it reaches with its electrons kept, either over less than 0.2 eV or, if that minimum is no hop away, by a way no higher than its lowest hop. Values are for the settled form unless they say otherwise. H was searched throughout one sphere, of radius 3.5 Å about an O, so its forms lie at different places. At +1 it's a hydroxyl. At −1 it was searched as H⁻ on metal, and separately as a hydroxyl beside two electrons that metals trap within 4.2 Å of the H, and a level takes the lower of those in each method unless it says otherwise. That second search mostly began by drawing two metals together as the O between them made way. It had no learned potential, hops or settling, so how fast its form arises is unknown, and charge 0 wasn't started from it. A hop moves an O or H by over 1.5 Å to another site, or changes what an H is bonded to. It keeps any trapped electrons at every minimum and saddle on its way, and in r²SCAN has a barrier back of at least 0.15 eV. Its barrier is r²SCAN's highest saddle over the start, with no zero-point energy or correction for images. Where it has several, those within 0.1 eV of that one were tested too, and some lower ones, as where its prefactor is large. Its rate adds the waiting time over any of them that lengthens the wait by a quarter or more in some method. An untested one may still be the slowest. A rate is along that one way, and counts no time in any minimum but the start. A hop's end may fall further. A single hop may be undone, so these aren't the activation energies of diffusion. Climbing-image nudged elastic bands (NEBs) ran towards the likeliest neighbouring minima. A saddle was sought at each hump, and any that converged was relaxed down both sides, until saddles, or NEBs with no hump, joined the two ends, or a few rounds had run. The lowest hops found are given, with each sort of end in turn. Rates are from harmonic transition-state theory with quantum modes and no thermal expansion, times Skodje and Truhlar's tunnelling factor for a parabolic barrier. A prefactor is one saddle's rate divided by exp(−barrier/kT), so it includes the zero-point energy, which the barrier leaves out. Every method's rate has r²SCAN's prefactor, in which any other mode within 15 cm⁻¹ of zero counts as 15. The modes are the whole cell's, at the lower cutoff. Structures and charges are r²SCAN's. In, Ga and Zn count as bonded to O within 2.65, 2.35 and 2.5 Å, and to H within 2.45, 2.2 and 2.25. A bond to O is broken or made if it passes that by 0.15 Å on both sides. Coordinates are in Å from the O, the vacant site, the H or the middle of two H.", "film's_making": "The film is modelled by 7 cubic, periodic and stoichiometric cells of 150 atoms, with no surface and no hydrogen of their own. A learned potential cooled each from a melt, at 30 K/ps from 1,900 to 700 K, at no pressure. Most compositions were cooled more slowly, but those like this one then tend to crystallise. 1 more of this film's cells was dropped for beginning to crystallise. r²SCAN relaxed the cells to zero pressure, though a cube keeps a shear stress of about 1 GPa, and aged them: it put a vacancy (neutral, and +2) or a proton at each O, or a hydride beside each metal atom, relaxed, undid that and relaxed again, and kept any form that was over 0.04 eV lower with no O–O or metal–metal bond. A wider search can still find lower ones. A sputtered or ALD film isn't made so, and its structure may differ.", "known_errors": "At 34 sites r²SCAN's search was repeated with twice the effort and another seed. Of their 50 lowest barriers, 37 stayed within 0.05 eV. The rest moved by a median of 24%, and three several-fold, mostly as the defect began in another form. At the full cutoff and with opposite finite differences, 12 hops' r²SCAN prefactors moved by 0.08 of a decade (root mean square; 20%), but the harmonic approximation itself wasn't tested. Converged again in cells eight times as large, in r²SCAN at the lower cutoff, 61 barriers moved by 0.10 eV (root mean square; 12% of their mean), and most where the defect rearranges the film widely. Nine more had saddles whose filled level lay over r²SCAN's conduction edge or within 0.3 eV of it, and at least four of those ionised. Even with their electrons kept at the defect, the nine fell by 25% on average (17% in HSE06 at those structures), and two by over 75%. At the same structures, 31 r²SCAN barriers differed in VASP by 0.05 eV (root mean square; 6%). Against the RPA at the same structures, 36 barriers of defects with H were on average 12% lower in r²SCAN, and 7 to 8% in HSE06 and DD-PBE0, while HISS's scattered by 12%. For 24 of bare vacancies, the root mean square difference was 5% in HSE06 and DD-PBE0, 10% in r²SCAN and 14% in HISS. ", "lab_check": "We found no measurement of single hops in a film, or of H⁻'s, so only H⁺'s long-range diffusion was tested. For H⁺ in crystalline In₂O₃, HSE06's diffusivity at 450 °C was 6 times the measured one, within our bar of 30 times, but its activation energy was 44% (0.21 eV) too high, which misses our bar of 25%. In amorphous InGaZnO₄, HSE06's diffusivity (a geometric mean of eight cells) was off from four measured ones by a factor of 12 (from the logarithms' root mean square), within the bar of 30, being about 12 times too low at 100 °C and 19 times too high at 400. Its activation energy was 54% (0.44 eV) over the slope through those four, which misses the bar of 25%, and the other methods' were 46 to 68% over. The search was widened after the first comparison, in which HSE06 had a factor of 14 and 61%. The four are from one study, by way of a later paper's figure, of films rich in H whose ratio we took to be 1:1:1, and don't lie on one line: deuterium's slope up to 200 °C is 0.89 eV, and H's from 300 °C is 1.29. In crystalline ZnO, where we set no bar as measured slopes disagree, HSE06's diffusivity at 300 °C was about 85 times two measured ones, which traps may lower. Models of films' anneals and transistors' drift that were built on like calculations have missed their tests against measurements.", "cell": {"atoms": "Ga12 Zn60 O78", "side_Å": 12.43, "film's_density_g/cm³": 5.27}, "site": "cell 2, site 142, an O that was chosen at random, apart from its cell's others", "charges": [{"charge": "+1", "start": {"hydrogen_is": "a hydroxyl", "hydrogen": [{"nearest_O_Å": 0.968, "next_O_Å": 2.31, "between_those_O_Å": 2.76, "nearest_O's_metals": "Zn at 2.02 Å (4 O), Zn at 2.11 Å (5 O), Zn at 2.12 Å (4 O)", "Bader_charge_e": 0.56}]}, "search": "16 relaxations at neighbouring places, 27 NEBs and 32 saddles", "hops": [{"hop": "the proton moves to another O", "saddles_on_the_way": 3, "H_moves_Å": [4.58], "film's_change": {"furthest_move": "O by 0.80 Å", "move_over_0.5_Å": "2 O", "bonds_made": "1 Zn–O"}, "saddle": {"its_unstable_mode_moves_most": "H", "hydrogen": [{"nearest_O_Å": 1.184, "next_O_Å": 1.22, "between_those_O_Å": 2.4, "nearest_O's_metals": "Zn at 1.91 Å (4 O), Zn at 1.98 Å (4 O), Zn at 2.10 Å (5 O)", "Bader_charge_e": 0.62}], "atoms_within_3.5_Å_of_the_moving_H_xyz": "H 0.00 0.00 0.00; O -1.04 0.05 0.57; O 1.06 0.03 -0.59; Zn -1.66 -0.45 -1.17; Zn 1.54 1.16 0.91; Zn -0.57 -0.97 2.34; O 1.21 -0.12 2.33; Zn -1.99 1.74 0.18; Ga 1.61 0.66 -2.19; O 0.66 2.99 0.74; O -0.41 -2.82 1.43; O -1.40 -0.02 -2.99", "imaginary_wavenumber_cm⁻¹": 531}, "end": {"hydrogen_is": "a hydroxyl", "hydrogen": [{"nearest_O_Å": 0.975, "next_O_Å": 2.29, "between_those_O_Å": 3.23, "nearest_O's_metals": "Ga at 1.89 Å (4 O), Zn at 2.09 Å (4 O), Zn at 2.26 Å (5 O)", "Bader_charge_e": 0.6}]}, "end_over_the_start_eV": {"r²SCAN": 0.34, "HSE06": 0.34, "DD-PBE0": 0.36, "HISS": 0.39, "HSE06, relaxed": 0.34}, "barrier_eV": {"r²SCAN": 1.0, "HSE06": 1.01, "DD-PBE0": 1.04, "HISS": 1.14, "HSE06, relaxed": 1.01}, "barrier's_range_across_methods": {"eV": 0.14, "percent_of_their_mean": 14}, "zero-point_change_eV": -0.14, "rates": {"100 °C": {"prefactor_THz": 790.0, "log10_of_the_rate_per_second": {"r²SCAN": 1.4, "HSE06": 1.3, "DD-PBE0": 0.9, "HISS": -0.5, "HSE06, relaxed": 1.3}, "range_in_decades": 1.9, "H's_rate_over_D's": 3.9}, "250 °C": {"prefactor_THz": 250.0, "log10_of_the_rate_per_second": {"r²SCAN": 4.8, "HSE06": 4.7, "DD-PBE0": 4.4, "HISS": 3.4, "HSE06, relaxed": 4.7}, "range_in_decades": 1.4, "H's_rate_over_D's": 2.8}, "400 °C": {"prefactor_THz": 130.0, "log10_of_the_rate_per_second": {"r²SCAN": 6.7, "HSE06": 6.6, "DD-PBE0": 6.3, "HISS": 5.6, "HSE06, relaxed": 6.6}, "range_in_decades": 1.1, "H's_rate_over_D's": 2.3}}}, {"hop": "the proton moves to another O", "saddles_on_the_way": 3, "at_the_highest": "a rearrangement on the way", "H_moves_Å": [1.69], "film's_change": {"furthest_move": "Zn by 1.81 Å", "move_over_0.5_Å": "3 Zn, 1 Ga and 4 O", "bonds_broken": "1 Ga–O and 3 Zn–O", "bonds_made": "1 Ga–O and 4 Zn–O"}, "saddle": {"its_unstable_mode_moves_most": "Ga", "hydrogen": [{"nearest_O_Å": 0.97, "next_O_Å": 2.29, "between_those_O_Å": 3.22, "nearest_O's_metals": "Zn at 2.02 Å (4 O), Zn at 2.08 Å (4 O), Zn at 2.11 Å (4 O)", "Bader_charge_e": 0.56}], "moving_O's_metals": "Zn at 1.94 Å (4 O), Zn at 2.00 Å (4 O), Zn at 2.04 Å (4 O)", "atoms_within_3.5_Å_of_the_moving_O_xyz": "O 0.00 0.00 0.00; Zn -0.21 -1.67 0.97; Zn -1.79 0.88 0.04; Zn -0.09 -0.67 -1.93; Ga 0.80 1.98 1.22; O -0.77 2.61 0.48; O -2.25 0.85 -1.84; O 1.79 -1.44 -2.08; O 0.81 1.21 2.83; O 1.45 -2.71 1.17; O 3.25 -0.66 0.27; O -1.12 -1.61 2.69; O -1.53 -1.95 -2.28; Zn 2.93 0.19 -1.65; Zn 2.45 -2.39 -0.50; O -3.06 0.83 1.47", "imaginary_wavenumber_cm⁻¹": 133}, "end": {"hydrogen_is": "a hydroxyl", "hydrogen": [{"nearest_O_Å": 0.97, "next_O_Å": 2.33, "between_those_O_Å": 3.26, "nearest_O's_metals": "Zn at 2.02 Å (4 O), Zn at 2.07 Å (4 O), Zn at 2.10 Å (4 O)", "Bader_charge_e": 0.57}]}, "end_over_the_start_eV": {"r²SCAN": 0.77, "HSE06": 0.84, "DD-PBE0": 0.89, "HISS": 1.01, "HSE06, relaxed": 0.84}, "barrier_eV": {"r²SCAN": 1.04, "HSE06": 1.12, "DD-PBE0": 1.17, "HISS": 1.32, "HSE06, relaxed": 1.12}, "barrier's_range_across_methods": {"eV": 0.28, "percent_of_their_mean": 25}, "zero-point_change_eV": -0.09, "rates": {"100 °C": {"prefactor_THz": 140.0, "log10_of_the_rate_per_second": {"r²SCAN": 0.1, "HSE06": -1.0, "DD-PBE0": -1.7, "HISS": -3.7, "HSE06, relaxed": -1.0}, "range_in_decades": 3.8, "H's_rate_over_D's": 1.0}, "250 °C": {"prefactor_THz": 94.0, "log10_of_the_rate_per_second": {"r²SCAN": 4.0, "HSE06": 3.2, "DD-PBE0": 2.7, "HISS": 1.2, "HSE06, relaxed": 3.2}, "range_in_decades": 2.7, "H's_rate_over_D's": 1.0}, "400 °C": {"prefactor_THz": 80.0, "log10_of_the_rate_per_second": {"r²SCAN": 6.1, "HSE06": 5.5, "DD-PBE0": 5.1, "HISS": 4.0, "HSE06, relaxed": 5.5}, "range_in_decades": 2.1, "H's_rate_over_D's": 1.0}}}, {"hop": "the proton moves to another O", "saddles_on_the_way": 1, "H_moves_Å": [2.12], "film's_change": {"furthest_move": "Zn by 1.92 Å", "move_over_0.5_Å": "4 Zn and 3 O", "bonds_broken": "3 Zn–O", "bonds_made": "3 Zn–O"}, "saddle": {"its_unstable_mode_moves_most": "H", "hydrogen": [{"nearest_O_Å": 1.202, "next_O_Å": 1.27, "between_those_O_Å": 2.46, "nearest_O's_metals": "Zn at 1.96 Å (4 O), Zn at 2.02 Å (4 O), Zn at 2.13 Å (4 O), Zn at 2.41 Å (5 O)", "Bader_charge_e": 0.59}], "atoms_within_3.5_Å_of_the_moving_H_xyz": "H 0.00 0.00 0.00; O 0.35 -1.13 0.23; O -0.22 1.24 -0.18; Zn 0.31 0.64 1.87; Zn -0.15 0.65 -2.13; Zn -1.21 -1.89 -0.67; Zn 1.89 -1.18 -1.08; O 1.86 0.77 -1.80; O -1.41 -0.79 -2.25; O 2.11 1.13 1.43; Zn 1.92 2.13 -0.25; O -2.67 -1.51 0.48; Zn 0.50 -2.43 1.91; Zn -1.29 2.81 -0.79; O -1.45 0.97 2.70; O 0.50 -0.86 3.18; Zn -2.88 0.02 1.84", "imaginary_wavenumber_cm⁻¹": 943}, "end": {"hydrogen_is": "a hydroxyl", "hydrogen": [{"nearest_O_Å": 0.987, "next_O_Å": 1.84, "between_those_O_Å": 2.81, "nearest_O's_metals": "Zn at 1.99 Å (4 O), Zn at 2.08 Å (4 O), Zn at 2.11 Å (4 O)", "Bader_charge_e": 0.57}]}, "end_over_the_start_eV": {"r²SCAN": 0.93, "HSE06": 0.98, "DD-PBE0": 1.03, "HISS": 1.19, "HSE06, relaxed": 0.98}, "barrier_eV": {"r²SCAN": 1.13, "HSE06": 1.18, "DD-PBE0": 1.25, "HISS": 1.46, "HSE06, relaxed": 1.18}, "barrier's_range_across_methods": {"eV": 0.32, "percent_of_their_mean": 26}, "zero-point_change_eV": -0.22, "rates": {"100 °C": {"prefactor_THz": 11000.0, "log10_of_the_rate_per_second": {"r²SCAN": 0.7, "HSE06": 0.1, "DD-PBE0": -0.8, "HISS": -3.6, "HSE06, relaxed": 0.1}, "range_in_decades": 4.3, "H's_rate_over_D's": 3.9}, "250 °C": {"prefactor_THz": 2500.0, "log10_of_the_rate_per_second": {"r²SCAN": 4.5, "HSE06": 4.0, "DD-PBE0": 3.4, "HISS": 1.4, "HSE06, relaxed": 4.0}, "range_in_decades": 3.1, "H's_rate_over_D's": 2.9}, "400 °C": {"prefactor_THz": 1200.0, "log10_of_the_rate_per_second": {"r²SCAN": 6.6, "HSE06": 6.2, "DD-PBE0": 5.7, "HISS": 4.2, "HSE06, relaxed": 6.3}, "range_in_decades": 2.4, "H's_rate_over_D's": 2.4}}, "notes": ["Its prefactor is unusually large, as the modes are much softer at the saddle. The harmonic rate may be too high."]}]}, {"charge": "−1", "start": {"hydrogen_is": "H on metal", "hydrogen": [{"nearest_O_Å": 2.804, "its_metals": "Zn at 1.70 Å (3 O), Zn at 1.76 Å (3 O)", "Bader_charge_e": -0.46}]}, "search": "43 relaxations at neighbouring places, 35 NEBs and 35 saddles", "ionising": "It can give electrons to the conduction band, as it becomes a hydroxyl. In r²SCAN the lowest such way found has its top 1.28 eV over the start. That is only an upper bound, and has no rate, since the band lies well over its true edge at this k-point.", "hops": [{"hop": "H moves among the metals", "saddles_on_the_way": 3, "at_the_highest": "a rearrangement on the way", "H_moves_Å": [2.41], "film's_change": {"furthest_move": "O by 0.81 Å", "move_over_0.5_Å": "2 O and 4 Zn", "bonds_broken": "4 Zn–O", "bonds_made": "4 Zn–O"}, "saddle": {"its_unstable_mode_moves_most": "O", "hydrogen": [{"nearest_O_Å": 2.555, "its_metals": "Zn at 1.66 Å (3 O), Zn at 1.84 Å (4 O)", "Bader_charge_e": -0.46}], "moving_O's_metals": "Zn at 1.94 Å (4 O), Zn at 1.95 Å (4 O), Zn at 2.03 Å (4 O), Zn at 2.43 Å (5 O), Zn at 2.48 Å (5 O)", "atoms_within_3.5_Å_of_the_moving_O_xyz": "O 0.00 0.00 0.00; Zn -1.01 1.29 1.04; Zn 1.71 -0.19 0.92; Zn 0.10 -1.47 -1.40; Zn -0.24 1.42 -1.95; Zn -0.87 -1.98 1.21; O 0.96 -1.70 1.86; O -1.69 1.98 -0.75; O -1.60 -2.36 -0.83; O 0.02 -0.26 -2.96; O 3.21 -0.02 -0.45; O 1.60 2.18 -1.87; O 1.55 -2.65 -1.27; O 0.11 2.54 2.16", "imaginary_wavenumber_cm⁻¹": 73}, "end": {"hydrogen_is": "H on metal", "hydrogen": [{"nearest_O_Å": 2.515, "its_metals": "Zn at 1.68 Å (3 O), Zn at 1.82 Å (4 O)", "Bader_charge_e": -0.44}]}, "end_over_the_start_eV": {"r²SCAN": 0.11, "HSE06": 0.06, "DD-PBE0": 0.03, "HISS": -0.02, "HSE06, relaxed": 0.06}, "barrier_eV": {"r²SCAN": 0.26, "HSE06": 0.26, "DD-PBE0": 0.25, "HISS": 0.22, "HSE06, relaxed": 0.26}, "barrier's_range_across_methods": {"eV": 0.04, "percent_of_their_mean": 16}, "zero-point_change_eV": 0.02, "other_saddles_that_slow_it": [{"over_r²SCAN's_highest_eV": {"r²SCAN": -0.01, "HSE06": -0.01, "DD-PBE0": -0.02, "HISS": -0.02}, "imaginary_wavenumber_cm⁻¹": 87, "zero-point_change_eV": 0.0, "prefactor_THz": {"100 °C": 2.2, "250 °C": 2.3, "400 °C": 2.3}}, {"over_r²SCAN's_highest_eV": {"r²SCAN": -0.09, "HSE06": -0.13, "DD-PBE0": -0.14, "HISS": -0.17}, "imaginary_wavenumber_cm⁻¹": 59, "zero-point_change_eV": 0.02, "prefactor_THz": {"100 °C": 2.7, "250 °C": 2.8, "400 °C": 2.9}}], "rates": {"100 °C": {"prefactor_THz": 4.5, "log10_of_the_rate_per_second": {"r²SCAN": 8.7, "HSE06": 8.8, "DD-PBE0": 8.9, "HISS": 9.3, "HSE06, relaxed": 8.7}, "range_in_decades": 0.6, "H's_rate_over_D's": 1.0}, "250 °C": {"prefactor_THz": 5.1, "log10_of_the_rate_per_second": {"r²SCAN": 9.7, "HSE06": 9.8, "DD-PBE0": 9.9, "HISS": 10.2, "HSE06, relaxed": 9.7}, "range_in_decades": 0.5, "H's_rate_over_D's": 1.0}, "400 °C": {"prefactor_THz": 5.3, "log10_of_the_rate_per_second": {"r²SCAN": 10.2, "HSE06": 10.3, "DD-PBE0": 10.4, "HISS": 10.6, "HSE06, relaxed": 10.3}, "range_in_decades": 0.4, "H's_rate_over_D's": 1.0}}, "notes": ["Its rates, and H's over D's (in r²SCAN), count the other saddles given too, while the barrier and the prefactor beside them are those of r²SCAN's highest alone. A height over it is from single points at both saddles, as the search left them, with spin tested only at a narrow gap. Relaxed HSE06 takes HSE06's."]}, {"hop": "from H on metal to a hydroxyl", "saddles_on_the_way": 3, "H_moves_Å": [2.94], "film's_change": {"furthest_move": "Zn by 0.87 Å", "move_over_0.5_Å": "7 Zn and 4 O", "bonds_broken": "7 Zn–O", "bonds_made": "4 Zn–O"}, "saddle": {"its_unstable_mode_moves_most": "H", "hydrogen": [{"nearest_O_Å": 1.4, "next_O_Å": 2.65, "between_those_O_Å": 3.2, "nearest_O's_metals": "Zn at 1.87 Å (4 O), Zn at 1.95 Å (4 O), Zn at 2.01 Å (4 O)", "its_metals": "Zn at 1.66 Å (2 O), Zn at 1.91 Å (3 O), Zn at 2.24 Å (4 O)", "Bader_charge_e": -0.02}], "atoms_within_3.5_Å_of_the_moving_H_xyz": "H 0.00 0.00 0.00; O -1.20 -0.67 -0.26; Zn 0.36 1.53 0.52; Zn 1.55 -0.30 -1.08; Zn -0.08 -2.19 0.43; Zn -1.40 0.46 -1.84; O -0.77 1.47 2.07; O 0.36 0.10 -2.67; O 1.50 -2.20 -0.51; O 0.40 -1.74 2.40; Zn -2.75 -1.22 0.63; Zn -0.21 0.00 3.13; O -2.03 2.22 -1.29; O 0.61 3.30 -0.05", "imaginary_wavenumber_cm⁻¹": 1105}, "end": {"hydrogen_is": "a hydroxyl", "hydrogen": [{"nearest_O_Å": 1.008, "next_O_Å": 1.62, "between_those_O_Å": 2.61, "nearest_O's_metals": "Zn at 1.94 Å (4 O), Zn at 2.04 Å (4 O), Zn at 2.07 Å (4 O)", "Bader_charge_e": 0.62}], "trapped_electrons": {"of_the_highest_filled_level": "Zn with 2 O has 25% (and gains 0.70 e), Zn with 3 O has 15% (and gains 0.37 e)", "closest_of_those_metals": "Zn–Zn at 2.52 Å, against 4.14 in the perfect film"}}, "end_over_the_start_eV": {"r²SCAN": 0.46, "HSE06": 0.39, "DD-PBE0": 0.42, "HISS": 0.48, "HSE06, relaxed": 0.39}, "barrier_eV": {"r²SCAN": 1.62, "HSE06": 1.69, "DD-PBE0": 1.72, "HISS": 1.77, "HSE06, relaxed": 1.68}, "barrier's_range_across_methods": {"eV": 0.15, "percent_of_their_mean": 9}, "zero-point_change_eV": 0.01, "rates": {"100 °C": {"prefactor_THz": 26.0, "log10_of_the_rate_per_second": {"r²SCAN": -8.4, "HSE06": -9.4, "DD-PBE0": -9.8, "HISS": -10.5, "HSE06, relaxed": -9.3}, "range_in_decades": 2.1, "H's_rate_over_D's": 2.4}, "250 °C": {"prefactor_THz": 18.0, "log10_of_the_rate_per_second": {"r²SCAN": -2.3, "HSE06": -3.0, "DD-PBE0": -3.3, "HISS": -3.8, "HSE06, relaxed": -2.9}, "range_in_decades": 1.5, "H's_rate_over_D's": 1.8}, "400 °C": {"prefactor_THz": 16.0, "log10_of_the_rate_per_second": {"r²SCAN": 1.1, "HSE06": 0.6, "DD-PBE0": 0.3, "HISS": 0.0, "HSE06, relaxed": 0.6}, "range_in_decades": 1.2, "H's_rate_over_D's": 1.6}}}]}], "note_on_the_runs": "A run of rough relaxations has up to four, with the time of all and the steps of the longest.", "run_times": ["rough r²SCAN relaxations of a search, in our DFT code, 16 runs (151 atoms): 138 to 847 s each on 4 vCPUs (AMD EPYC, Intel Xeon).", "rough r²SCAN bands, with their saddles and descents, in our DFT code, 33 runs (151 atoms): 119 to 6,424 s each on 8 vCPUs (AMD EPYC, Intel Xeon).", "rough r²SCAN bands, with their saddles and descents, in our DFT code, 29 runs (151 atoms): 137 to 5,746 s each on 4 vCPUs (AMD EPYC, Intel Xeon).", "r²SCAN saddle search and single point, in our DFT code, 6 runs (151 atoms): 149 to 891 s each on 8 vCPUs (AMD EPYC, Intel Xeon).", "single points in HSE06, DD-PBE0, HISS, with the search for lower states, in our DFT code, 10 runs (151 atoms): 40 to 60 s each on one H100.", "HSE06 saddle search and single point, in our DFT code, 5 runs (151 atoms): 24 to 30 s each on one H100.", "r²SCAN relaxation and single point, in our DFT code, 5 runs (151 atoms): 111 to 481 s each on 8 vCPUs (AMD EPYC, Intel Xeon).", "HSE06 relaxation and single point, in our DFT code, 5 runs (151 atoms): 22 to 32 s each on one H100.", "the whole cell's rough r²SCAN force constants, by finite differences, in our DFT code, 9 runs (151 atoms): 144 to 172 s each on one H100.", "single points in r²SCAN, HSE06, DD-PBE0, HISS, with the search for lower states, in our DFT code, 3 runs (151 atoms): 37 to 42 s each on one H100."]}